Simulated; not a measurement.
{"formula": "TlUBr4", "space_group": "C2/c", "property": "band gap", "method": {"name": "HSE06, without phonons or spin–orbit coupling", "program": "dft", "known_error": "We have no test on such magnets, and in our tests on four magnetic dioxides of actinides HSE06 missed the measured gap by 0.3 eV on average."}, "notes": ["Spin–orbit coupling, which is left out, may narrow or close this gap.", "In our tests on 202 insulators with thallium, it took 0.15 eV off the gap in the median, and up to 1.0.", "HSE06 with spin–orbit coupling isn't set up here for magnets.", "Coordinates of k are in the reciprocal axes of the conventional cell.", "The remaining notes are on the crystal's structure and ground state.", "The ground state's moments on uranium are the spins alone, without the orbital moments that spin–orbit coupling brings. The real moments on uranium, and their order, may be quite different, or they may vanish.", "The ground state's two gaps alone don't show whether spin–orbit coupling has inverted the bands.", "r²SCAN+U can choose the wrong magnetic order, or give one to a crystal that really has none."], "caution": "Some of these results are doubtful; see the notes after them.", "values": {"band_gap_eV": 0.2, "gap_type": "direct", "valence_top_at": "Γ", "conduction_bottom_at": "Γ", "least_direct_gap_eV": 0.2, "band_gap_with_spin_orbit_eV": null, "sizes_of_the_largest_moments_within_atomic_spheres_μB": {"U": 2.77}}, "structure": {"cell": {"a": 9.739, "b": 14.146, "c": 7.108, "beta": 121.71}, "sites": [["Tl", "4e", 0, 0.1354, 0.25], ["U", "4e", 0, 0.5013, 0.25], ["Br", "8f", 0.098, 0.3358, 0.5681], ["Br", "8f", 0.218, 0.0586, 0.7935]], "relaxed_in": "r²SCAN+U (U = 1 eV on uranium)", "starting_structure": "a calculated one from the Alexandria database"}, "ground_state": {"method": "r²SCAN+U", "program": "dft", "energy_above_hull_meV_per_atom": 80, "band_gap_eV": 0.17, "band_gap_with_spin_orbit_eV": 0.31, "magnetic_order": "ferromagnetic", "kind_of_order_is_decided_in_this_method": false}, "notes_on_the_results": {"notes": ["Both edges belong to the majority spin.", "The valence bands are as high at the zone-boundary point k = (0.5, 0.5, 0), to within 0.01 eV.", "HSE06's state is the lower of two that were found with the d or f orbitals filled differently, by 2 meV per atom.", "The remaining notes are on the crystal's structure and ground state.", "The magnetic order is undecided, since the lowest states are too close to rank with confidence."]}, "run_times": {"this_property": ["HSE06 single point with band energies, 3 runs (12 atoms, 3×3×3 k-mesh, spin-polarised): from 9.7 min (bands at 5 k-points) to 12 min (bands at 7 k-points) on 16 vCPUs, summing to 32 min.", "PBEsol+U single point, 3 runs (12 atoms, 6 k-points, spin-polarised): 10 s to 2.6 min each on 4 vCPUs (Intel Xeon), summing to 3.5 min.", "PBEsol+U search for the lowest filling of the orbitals (12 atoms, 6 k-points, spin-polarised, light settings): 5.0 min on 4 vCPUs (Intel Xeon).", "Together these used 9.1 vCPU-hours."]}}